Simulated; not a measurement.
{"formula": "Ag2ZnIn2S5", "space_group": "Cm", "property": "self-trapping of a carrier as a small polaron", "of": {"carrier": "electron"}, "method": {"name": "r²SCAN supercell at one k-point, searched from several distortions in PBEsol, with the carrier's self-interaction avoided by taking its energy from an orbital of the distorted, neutral cell and its forces from a run with a twentieth of it, and corrected for the cell's size", "program": "VASP 6.6.1, with our DFT code for the permittivities, and pydefect 0.10.1 for the correction", "known_error": "In 34 cases in oxides and halides, of which only three were free holes, it agreed with measurement on whether a carrier traps itself."}, "notes": ["A starting distortion around a single atom was calculated for In, and for no other element.", "Only a few of the crystal's bonds and sites were distorted, so a trap elsewhere isn't ruled out.", "The remaining notes are on the crystal's structure and ground state.", "r²SCAN puts Cu's and Ag's filled d levels too high, so such a compound's gap is typically 0.6 to 1.1 eV too narrow, and can close."], "structure": {"cell": {"a": 20.972, "b": 3.984, "c": 5.849, "beta": 106.12}, "sites": [["Ag", "2a", 0, 0, 0], ["Ag", "2a", 0.2118, 0, 0.206], ["Zn", "2a", 0.4117, 0, 0.4127], ["In", "2a", 0.6032, 0, 0.6118], ["In", "2a", 0.8092, 0, 0.8003], ["S", "2a", 0.1066, 0, 0.8678], ["S", "2a", 0.3167, 0, 0.067], ["S", "2a", 0.5033, 0, 0.2746], ["S", "2a", 0.7061, 0, 0.4747], ["S", "2a", 0.903, 0, 0.6209]], "relaxed_in": "r²SCAN", "starting_structure": "a calculated one, made by putting other elements into a structure from the Materials Project or the Crystallography Open Database and relaxing it with the learned potential PET-OMat"}, "values": {"trapping_energy_eV": 0.0}, "ground_state": {"method": "r²SCAN", "program": "our DFT code", "energy_above_hull_meV_per_atom": 21, "magnetic_order": "none"}, "notes_on_the_results": {"notes": ["The supercell has 50 atoms, and its images lie 9.9 Å apart. In that cell, at one mean-value k-point, away from Γ, VASP relaxed three starting distortions with PBEsol, in which none bound the electron, and then the likeliest that hadn't stayed localised with r²SCAN. In r²SCAN, at that k-point, the undistorted cell's lowest empty orbital is 53% on S, 31% on In, 9% on Ag and 6% on Zn, counting only what lies within spheres about the atoms, which would miss much of it if it is s-like.", "No self-trapped electron was found. Held on a single In (one with 4 S neighbours), it costs 0.9 eV more than a free one in PBEsol. From the likeliest other starting structure it spread too far to count as localised in both functionals, even when the forces that it exerts on the atoms were artificially increased. So the trapping energy is given as 0. A large polaron, wider than the cell, isn't ruled out."]}, "run_times": {"this_property": ["Our DFT code, r²SCAN single point (10 atoms, 40 k-points): 11 s on 4 vCPUs (Intel Xeon Platinum 8259CL).", "Our DFT code, r²SCAN DFPT Γ-point phonons, permittivity and Born charges with their ground state (10 atoms, 160 k-points, further k-points of its own for the field's response): 12 min on 4 vCPUs (Intel Xeon Platinum 8124M).", "pydefect, finite-size charge corrections, 2 runs: 2 to 4 s each on 4 vCPUs (Intel Xeon)."]}}